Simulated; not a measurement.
{"formula": "CaMg3Ag2", "space_group": "P6_3/mmc", "property": "electric field gradients and quadrupole couplings", "method": {"name": "r²SCAN", "program": "dft", "known_error": "In our tests on 74 crystals, 83 quadrupole couplings of various elements lay typically 10% from the measured ones, and within 25% four times in five, though small ones can be far off."}, "notes": ["The gradients are for atoms at rest. Vzz is the tensor's principal value of largest size. A coupling is the size of eQVzz/h, for the isotope's tabulated quadrupole moment Q (Stone, IAEA, INDC(NDS)-0833, 2021). A site's number counts its element's sites in the structure's order."], "caution": "Some of these results are doubtful; see the notes after them.", "values": {"sites": {"Ca": {"Vzz_1e21_V_per_m2": -0.95, "asymmetry": 0.0, "isotope": "43Ca", "quadrupole_coupling_size_MHz": 0.934, "highest_NQR_line_MHz": 0.2}, "Mg1": {"Vzz_1e21_V_per_m2": 0.16, "asymmetry": 0.0, "Vzz_axis": "along c (towards a neighbouring Ca)", "isotope": "25Mg", "quadrupole_coupling_size_MHz": 0.752, "highest_NQR_line_MHz": 0.226}, "Mg2": {"Vzz_1e21_V_per_m2": 1.15, "asymmetry": 0.0, "Vzz_axis": "along c (towards a neighbouring Ag)", "isotope": "25Mg", "quadrupole_coupling_size_MHz": 5.53, "highest_NQR_line_MHz": 1.66}, "Ag": {"Vzz_1e21_V_per_m2": 3.1, "asymmetry": 0.0}}}, "structure": {"cell": {"a": 4.804, "c": 13.385}, "sites": [["Ca", "2b", 0, 0, 0.25], ["Mg", "2a", 0, 0, 0], ["Mg", "4f", "1/3", "2/3", 0.0883], ["Ag", "4f", "1/3", "2/3", 0.6239]], "relaxed_in": "r²SCAN", "starting_structure": "a calculated one from the Alexandria database"}, "ground_state": {"method": "r²SCAN", "program": "dft", "energy_above_hull_meV_per_atom": 34, "magnetic_order": "none"}, "notes_on_the_results": {"notes": ["At Mg1, a coarser mesh of k-points changes the gradient by 10%.", "At Ca and Ag, a coarser mesh of k-points may change the gradient by up to a quarter, or by 0.04 × 10²¹ V/m² where it is small."]}, "run_times": {"this_property": ["r²SCAN single point with electric field gradients (12 atoms, 845 k-points): 15 s on 16 vCPUs (Intel Xeon).", "r²SCAN single point with electric field gradients (12 atoms, 400 k-points): 15 s on 4 vCPUs (AMD EPYC).", "Together these used 5.0 vCPU-minutes."]}}